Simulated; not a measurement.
{"formula": "Ba8Se3S4", "space_group": "C2/m", "property": "magnetic ground state among collinear orders", "method": {"name": "r²SCAN+rVV10", "program": "dft", "known_error": "On metals with no moment on V to Ni or in an f shell in our tests, it told rightly whether a magnet has a net moment or is an antiferromagnet in 4 of 7, gave moments to 7 of 18 that have no magnetic order, and made weak magnets' moments several times too large. Its competing phases and elements may have used one too. Put on one zero, their energies agreed within 0.13 meV per atom in nine of ten, but about one magnetic run in fifty ended in another state."}, "caution": "Some of these results are doubtful; see the notes after them.", "structure": {"cell": {"a": 12.936, "b": 12.938, "c": 9.133, "beta": 134.89}, "sites": [["Ba", "4g", 0, 0.2526, 0], ["Ba", "4h", 0, 0.2559, 0.5], ["Ba", "4i", 0.2586, 0, 0.5059], ["Ba", "4i", 0.2593, 0, 0.0125], ["Se", "2a", 0, 0, 0], ["Se", "4e", 0.25, 0.25, 0], ["S", "2b", 0, 0.5, 0], ["S", "2d", 0, 0.5, 0.5], ["S", "4f", 0.25, 0.25, 0.5]], "relaxed_in": "r²SCAN+rVV10", "starting_structure": "a calculated one from the Alexandria database"}, "values": {"magnetic_order": "ferromagnetic", "kind_of_order_is_decided_in_this_method": false, "net_moment_μB_per_formula_unit": 0.92, "magnetisation_T": 0.02, "spin_polarisation_at_fermi_level_percent": -24, "list_of_orders": [{"order": "parallel spins", "energy_meV_per_magnetic_atom": -5.3}, {"order": "no moments", "energy_meV_per_magnetic_atom": 0}]}, "ground_state": {"method": "r²SCAN+rVV10", "program": "dft", "energy_above_hull_meV_per_atom": 31}, "notes_on_the_results": {"notes": ["By their coarse meshes of k-points, the list's energies can be several meV off.", "The polarisation is averaged over about 0.1 eV, and is negative since it favours the minority spin.", "The magnetic order is undecided, since a rougher run with opposed spins, which are slight within the atomic spheres, ended near or below parallel spins and wasn't followed up. The values are for the lowest of the other states. The moment lies between the atoms. DFT often gives a metal weak moments that the real one lacks, so this one's may not be real.", "No state is clearly lower than this one, of those found from seven collinear starts. The list's distances and energies, per magnetic atom, are from rougher runs with fewer k-points, on the structure relaxed from parallel spins. With the two compared states relaxed and with the full k-points, the best other state lies 12.0 meV per magnetic atom higher. Most of the moment lies outside the spheres of the atoms that count as magnetic, so these energies aren't couplings between those atoms' spins. One rougher run, whose opposed spins are slight within the atomic spheres, ended 1.1 meV per magnetic atom above parallel spins, and isn't counted among the other states. So their lead may be smaller. The atoms that count as magnetic here are 3/4 of the Ba and 1/4 of the S."]}}